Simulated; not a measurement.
{"material": "amorphous Zn₀.₉Hf₀.₁O₀.₆₇N₀.₂₉ on GaN", "family": "amorphous insulators on GaN and silicon carbide", "design": {"channel": "GaN", "host": "Zn", "guest": "Hf", "share": 0.1, "nitrogen": 0.3}, "what": "one periodic stack of amorphous Zn₀.₉Hf₀.₁O₀.₆₇N₀.₂₉ and GaN(0001), with two interfaces", "formula": "Ga120Hf8Zn68H18N144O57", "method": "Quenched from the melt with the learned potential PET-MAD, and partly relaxed in r²SCAN with the channel's inner planes held. The barriers use this stack's line-up, HSE06 edges for the channel, and dielectric-dependent PBE0 edges for the vibrating glass. The channel is two mirrored halves, whose backs are capped with hydrogen and face each other across a gap.", "check_against_measurements": {"summary": "Barriers for holes were compared with 18 photoemission values from three groups, mostly of simple oxides on GaN. A change of insulator within one group's values was 0.63 eV off, against 1.03 eV for predicting no change, but among the metal oxides alone it was hardly better than predicting no change. Barriers for electrons failed the same check (1.6 eV off, no better than no change), and oxynitrides, the interface's own dipole and the other properties are unchecked.", "properties": {"barrier for holes": {"bar": "missed, with an error in a change of 0.63 eV, where 0.5 was allowed and predicting no change gives 1.03", "least_change_taken_as_resolved": "0.65 eV"}}, "failed": {"barrier for electrons": "an error in a change of 1.63 eV, against a bar of 0.50 and 1.60 for predicting no change"}}, "known_limit": "Against 12 measured cases on GaN and SiC, ten of this method's conduction edges were within about 0.8 eV, as often high as low. MgO's was about 3 eV too low, and that of an oxide of Al and Ti 1.5 eV too high. So a change in the barrier for electrons between insulators was no better than predicting none.", "caveats": ["By our own rule, a cell is partly crystallised if its cations' strongest Bragg peak is over half a perfect crystal's. Glassy ones have 0.15 to 0.4 of it, and some lie between.", "The hybrid's gaps of these glasses can miss those of real films by about 2 eV either way. Silica's is 9.9 eV against a measured 8.9 (Afanas'ev and Stesmans, 2000), and MgO's barriers on GaN are 2.3 eV for holes and 0.1 for electrons, against a measured 1.2 and 2.8 (Supardan and colleagues, 2019)."], "against_photoemission": "This very pair wasn't compared. In the check's ZnO on GaN, the barrier for holes is 0.71 eV below one group's measured value. Nitrogen moves the valence edge, and this design may miss by another amount.", "quench_ps": 14.7, "partly_crystallised": false, "strongest_bragg_peak_of_the_cations": 0.334, "barriers_ev": {"electrons": -0.667, "holes": -0.039}, "r2scan_gap_at_one_k_point_ev": 0.997, "largest_force_left_ev_angstrom": 0.071, "structure_from_learned_potential": {"lattice_angstrom": [[9.567, 5.524, 0.0], [-9.567, 5.524, 0.0], [0.0, 0.0, 49.498]], "sites_fractional": [["Ga", 0.9973, 0.4998, 0.5658], ["Ga", 0.1606, 0.8294, 0.5665], ["Ga", 0.9952, 0.9963, 0.5659], ["Ga", 0.1653, 0.3301, 0.5673], ["Ga", 0.3299, 0.6665, 0.5664], ["Ga", 0.3309, 0.165, 0.5664], ["Ga", 0.4956, 0.4978, 0.567], ["Ga", 0.6615, 0.8298, 0.5667], ["Ga", 0.4993, 0.9964, 0.5662], ["Ga", 0.6625, 0.3302, 0.5671], ["Ga", 0.8291, 0.6639, 0.567], ["Ga", 0.8287, 0.1628, 0.5661], ["N", 0.1614, 0.6641, 0.5528], ["N", 0.3323, 0.9986, 0.5541], ["N", 0.1639, 0.1624, 0.5539], ["N", 0.3308, 0.4971, 0.5536], ["N", 0.4991, 0.8326, 0.5531], ["N", 0.4974, 0.3318, 0.5544], ["N", 0.663, 0.6637, 0.5544], ["N", 0.8286, 0.997, 0.5539], ["N", 0.6638, 0.1654, 0.554], ["N", 0.8283, 0.4972, 0.5543], ["N", 0.9932, 0.8294, 0.5535], ["N", 0.9965, 0.3307, 0.5542], ["Ga", 0.1663, 0.6665, 0.514], ["Ga", 0.3332, 0.9997, 0.5145], ["Ga", 0.1665, 0.1665, 0.5143], ["Ga", 0.3331, 0.4997, 0.5144], ["Ga", 0.4999, 0.8331, 0.514], ["Ga", 0.4997, 0.3334, 0.5145], ["Ga", 0.6662, 0.6663, 0.5145], ["Ga", 0.8326, 0.9995, 0.5143], ["Ga", 0.6663, 0.1666, 0.5143], ["Ga", 0.8328, 0.4999, 0.5144], ["Ga", 0.9993, 0.8326, 0.5142], ["Ga", 0.0001, 0.3332, 0.5145], ["N", 0.0, 0.5, 0.5014], ["N", 0.1667, 0.8333, 0.5014], ["N", 0.0, 0.0, 0.5014], ["N", 0.1667, 0.3333, 0.5014], ["N", 0.3333, 0.6667, 0.5014], ["N", 0.3333, 0.1667, 0.5014], ["N", 0.5, 0.5, 0.5014], ["N", 0.6667, 0.8333, 0.5014], ["N", 0.5, 0.0, 0.5014], ["N", 0.6667, 0.3333, 0.5014], ["N", 0.8333, 0.6667, 0.5014], ["N", 0.8333, 0.1667, 0.5014], ["Ga", 0.0, 0.5, 0.4619], ["Ga", 0.1667, 0.8333, 0.4619], ["Ga", 0.0, 0.0, 0.4619], ["Ga", 0.1667, 0.3333, 0.4619], ["Ga", 0.3333, 0.6667, 0.4619], ["Ga", 0.3333, 0.1667, 0.4619], ["Ga", 0.5, 0.5, 0.4619], ["Ga", 0.6667, 0.8333, 0.4619], ["Ga", 0.5, 0.0, 0.4619], ["Ga", 0.6667, 0.3333, 0.4619], ["Ga", 0.8333, 0.6667, 0.4619], ["Ga", 0.8333, 0.1667, 0.4619], ["N", 0.1667, 0.6667, 0.449], ["N", 0.3333, 1.0, 0.449], ["N", 0.1667, 0.1667, 0.449], ["N", 0.3333, 0.5, 0.449], ["N", 0.5, 0.8333, 0.449], ["N", 0.5, 0.3333, 0.449], ["N", 0.6667, 0.6667, 0.449], ["N", 0.8333, 1.0, 0.449], ["N", 0.6667, 0.1667, 0.449], ["N", 0.8333, 0.5, 0.449], ["N", 0.0, 0.8333, 0.449], ["N", 1.0, 0.3333, 0.449], ["Ga", 0.1667, 0.6667, 0.4094], ["Ga", 0.3333, 1.0, 0.4094], ["Ga", 0.1667, 0.1667, 0.4094], ["Ga", 0.3333, 0.5, 0.4094], ["Ga", 0.5, 0.8333, 0.4094], ["Ga", 0.5, 0.3333, 0.4094], ["Ga", 0.6667, 0.6667, 0.4094], ["Ga", 0.8333, 1.0, 0.4094], ["Ga", 0.6667, 0.1667, 0.4094], ["Ga", 0.8333, 0.5, 0.4094], ["Ga", 0.0, 0.8333, 0.4094], ["Ga", 1.0, 0.3333, 0.4094], ["N", 0.0, 0.5, 0.3965], ["N", 0.1667, 0.8333, 0.3965], ["N", 0.0, 0.0, 0.3965], ["N", 0.1667, 0.3333, 0.3965], ["N", 0.3333, 0.6667, 0.3965], ["N", 0.3333, 0.1667, 0.3965], ["N", 0.5, 0.5, 0.3965], ["N", 0.6667, 0.8333, 0.3965], ["N", 0.5, 0.0, 0.3965], ["N", 0.6667, 0.3333, 0.3965], ["N", 0.8333, 0.6667, 0.3965], ["N", 0.8333, 0.1667, 0.3965], ["Ga", 0.0, 0.5, 0.357], ["Ga", 0.1667, 0.8333, 0.357], ["Ga", 0.0, 0.0, 0.357], ["Ga", 0.1667, 0.3333, 0.357], ["Ga", 0.3333, 0.6667, 0.357], ["Ga", 0.3333, 0.1667, 0.357], ["Ga", 0.5, 0.5, 0.357], ["Ga", 0.6667, 0.8333, 0.357], ["Ga", 0.5, 0.0, 0.357], ["Ga", 0.6667, 0.3333, 0.357], ["Ga", 0.8333, 0.6667, 0.357], ["Ga", 0.8333, 0.1667, 0.357], ["N", 0.1667, 0.6667, 0.344], ["N", 0.3333, 1.0, 0.344], ["N", 0.1667, 0.1667, 0.344], ["N", 0.3333, 0.5, 0.344], ["N", 0.5, 0.8333, 0.344], ["N", 0.5, 0.3333, 0.344], ["N", 0.6667, 0.6667, 0.344], ["N", 0.8333, 1.0, 0.344], ["N", 0.6667, 0.1667, 0.344], ["N", 0.8333, 0.5, 0.344], ["N", 0.0, 0.8333, 0.344], ["N", 1.0, 0.3333, 0.344], ["H", 0.3333, 1.0, 0.3234], ["H", 0.1667, 0.1667, 0.3234], ["H", 0.3333, 0.5, 0.3234], ["H", 0.5, 0.8333, 0.3234], ["H", 0.6667, 0.6667, 0.3234], ["H", 0.6667, 0.1667, 0.3234], ["H", 0.8333, 0.5, 0.3234], ["H", 0.0, 0.8333, 0.3234], ["H", 1.0, 0.3333, 0.3234], ["Ga", 0.0058, 0.5034, 0.0003], ["Ga", 0.1692, 0.8392, 0.9979], ["Ga", 0.0056, 0.0079, 0.9987], ["Ga", 0.1682, 0.3343, 0.002], ["Ga", 0.3368, 0.6712, 0.9996], ["Ga", 0.3381, 0.1687, 0.9984], ["Ga", 0.5028, 0.4989, 0.9999], ["Ga", 0.6723, 0.8376, 0.0023], ["Ga", 0.5001, 0.9995, 0.0001], ["Ga", 0.6673, 0.3344, 0.9986], ["Ga", 0.8366, 0.6701, 0.0009], ["Ga", 0.8355, 0.1706, 0.9993], ["N", 0.17, 0.6733, 0.0128], ["N", 0.3348, 0.0016, 0.0125], ["N", 0.1712, 0.168, 0.0127], ["N", 0.3356, 0.5026, 0.0132], ["N", 0.5036, 0.836, 0.0133], ["N", 0.5016, 0.3326, 0.0132], ["N", 0.6695, 0.6681, 0.0134], ["N", 0.8404, 0.0061, 0.0129], ["N", 0.667, 0.1671, 0.0125], ["N", 0.8361, 0.5022, 0.0127], ["N", 0.0032, 0.8397, 0.0118], ["N", 0.0017, 0.3351, 0.0136], ["Ga", 0.1672, 0.6678, 0.0521], ["Ga", 0.3334, 0.0002, 0.052], ["Ga", 0.1676, 0.1664, 0.0523], ["Ga", 0.3341, 0.5008, 0.0525], ["Ga", 0.4999, 0.8336, 0.0527], ["Ga", 0.5002, 0.3328, 0.0522], ["Ga", 0.6668, 0.6661, 0.0527], ["Ga", 0.8351, 0.0016, 0.0524], ["Ga", 0.6667, 0.167, 0.052], ["Ga", 0.8333, 0.4996, 0.0522], ["Ga", 0.001, 0.8345, 0.052], ["Ga", 0.9998, 0.3335, 0.0527], ["N", 0.0, 0.5, 0.0654], ["N", 0.1667, 0.8333, 0.0654], ["N", 0.0, 0.0, 0.0654], ["N", 0.1667, 0.3333, 0.0654], ["N", 0.3333, 0.6667, 0.0654], ["N", 0.3333, 0.1667, 0.0654], ["N", 0.5, 0.5, 0.0654], ["N", 0.6667, 0.8333, 0.0654], ["N", 0.5, 0.0, 0.0654], ["N", 0.6667, 0.3333, 0.0654], ["N", 0.8333, 0.6667, 0.0654], ["N", 0.8333, 0.1667, 0.0654], ["Ga", 0.0, 0.5, 0.1049], ["Ga", 0.1667, 0.8333, 0.1049], ["Ga", 0.0, 0.0, 0.1049], ["Ga", 0.1667, 0.3333, 0.1049], ["Ga", 0.3333, 0.6667, 0.1049], ["Ga", 0.3333, 0.1667, 0.1049], ["Ga", 0.5, 0.5, 0.1049], ["Ga", 0.6667, 0.8333, 0.1049], ["Ga", 0.5, 0.0, 0.1049], ["Ga", 0.6667, 0.3333, 0.1049], ["Ga", 0.8333, 0.6667, 0.1049], ["Ga", 0.8333, 0.1667, 0.1049], ["N", 0.1667, 0.6667, 0.1179], ["N", 0.3333, 1.0, 0.1179], ["N", 0.1667, 0.1667, 0.1179], ["N", 0.3333, 0.5, 0.1179], ["N", 0.5, 0.8333, 0.1179], ["N", 0.5, 0.3333, 0.1179], ["N", 0.6667, 0.6667, 0.1179], ["N", 0.8333, 1.0, 0.1179], ["N", 0.6667, 0.1667, 0.1179], ["N", 0.8333, 0.5, 0.1179], ["N", 0.0, 0.8333, 0.1179], ["N", 1.0, 0.3333, 0.1179], ["Ga", 0.1667, 0.6667, 0.1574], ["Ga", 0.3333, 1.0, 0.1574], ["Ga", 0.1667, 0.1667, 0.1574], ["Ga", 0.3333, 0.5, 0.1574], ["Ga", 0.5, 0.8333, 0.1574], ["Ga", 0.5, 0.3333, 0.1574], ["Ga", 0.6667, 0.6667, 0.1574], ["Ga", 0.8333, 1.0, 0.1574], ["Ga", 0.6667, 0.1667, 0.1574], ["Ga", 0.8333, 0.5, 0.1574], ["Ga", 0.0, 0.8333, 0.1574], ["Ga", 1.0, 0.3333, 0.1574], ["N", 0.0, 0.5, 0.1703], ["N", 0.1667, 0.8333, 0.1703], ["N", 0.0, 0.0, 0.1703], ["N", 0.1667, 0.3333, 0.1703], ["N", 0.3333, 0.6667, 0.1703], ["N", 0.3333, 0.1667, 0.1703], ["N", 0.5, 0.5, 0.1703], ["N", 0.6667, 0.8333, 0.1703], ["N", 0.5, 0.0, 0.1703], ["N", 0.6667, 0.3333, 0.1703], ["N", 0.8333, 0.6667, 0.1703], ["N", 0.8333, 0.1667, 0.1703], ["Ga", 0.0, 0.5, 0.2099], ["Ga", 0.1667, 0.8333, 0.2099], ["Ga", 0.0, 0.0, 0.2099], ["Ga", 0.1667, 0.3333, 0.2099], ["Ga", 0.3333, 0.6667, 0.2099], ["Ga", 0.3333, 0.1667, 0.2099], ["Ga", 0.5, 0.5, 0.2099], ["Ga", 0.6667, 0.8333, 0.2099], ["Ga", 0.5, 0.0, 0.2099], ["Ga", 0.6667, 0.3333, 0.2099], ["Ga", 0.8333, 0.6667, 0.2099], ["Ga", 0.8333, 0.1667, 0.2099], ["N", 0.1667, 0.6667, 0.2228], ["N", 0.3333, 1.0, 0.2228], ["N", 0.1667, 0.1667, 0.2228], ["N", 0.3333, 0.5, 0.2228], ["N", 0.5, 0.8333, 0.2228], ["N", 0.5, 0.3333, 0.2228], ["N", 0.6667, 0.6667, 0.2228], ["N", 0.8333, 1.0, 0.2228], ["N", 0.6667, 0.1667, 0.2228], ["N", 0.8333, 0.5, 0.2228], ["N", 0.0, 0.8333, 0.2228], ["N", 1.0, 0.3333, 0.2228], ["H", 0.3333, 1.0, 0.2434], ["H", 0.1667, 0.1667, 0.2434], ["H", 0.3333, 0.5, 0.2434], ["H", 0.5, 0.8333, 0.2434], ["H", 0.6667, 0.6667, 0.2434], ["H", 0.6667, 0.1667, 0.2434], ["H", 0.8333, 0.5, 0.2434], ["H", 0.0, 0.8333, 0.2434], ["H", 1.0, 0.3333, 0.2434], ["O", 0.8396, 0.6759, 0.962], ["Zn", 0.8182, 0.2917, 0.6798], ["Zn", 0.9391, 0.1668, 0.7909], ["O", 0.7779, 0.1531, 0.7699], ["Zn", 0.5928, 0.9852, 0.7609], ["Hf", 0.4723, 0.6778, 0.7893], ["O", 0.4919, 0.0793, 0.7466], ["O", 0.1439, 0.6799, 0.6569], ["O", 0.357, 0.591, 0.8226], ["Zn", 0.4813, 0.6178, 0.6731], ["N", 0.7944, 0.9534, 0.6601], ["Zn", 0.5124, 0.813, 0.9467], ["O", 0.949, 0.5018, 0.7638], ["N", 0.6517, 0.1464, 0.6625], ["O", 0.8179, 0.6957, 0.7631], ["Zn", 0.8234, 0.9912, 0.6225], ["N", 0.8545, 0.6539, 0.7035], ["Hf", 0.1968, 0.1868, 0.9364], ["Zn", 0.6586, 0.6627, 0.6216], ["Zn", 0.2302, 0.8113, 0.8775], ["N", 0.1539, 0.8308, 0.6044], ["Hf", 0.734, 0.8354, 0.8909], ["N", 0.9307, 0.3786, 0.9044], ["N", 0.5014, 0.4967, 0.9615], ["Zn", 0.5074, 0.3378, 0.9476], ["O", 0.1237, 0.3009, 0.914], ["Zn", 0.9249, 0.5077, 0.876], ["O", 0.4918, 0.9888, 0.9612], ["O", 0.5784, 0.8757, 0.8637], ["O", 0.245, 0.2099, 0.7455], ["Zn", 0.9186, 0.1239, 0.8498], ["Zn", 0.3366, 0.9736, 0.7227], ["Zn", 0.2827, 0.8271, 0.7966], ["O", 0.7995, 0.1397, 0.8232], ["O", 0.1165, 0.3506, 0.7964], ["O", 0.331, 0.5375, 0.8817], ["Zn", 0.4685, 0.6686, 0.8548], ["Zn", 0.8843, 0.3095, 0.7465], ["N", 0.6641, 0.8027, 0.808], ["O", 0.3208, 0.0532, 0.6899], ["O", 0.8864, 0.9468, 0.8602], ["O", 0.7304, 0.9913, 0.911], ["Zn", 0.3171, 0.5021, 0.616], ["Zn", 0.1835, 0.7073, 0.7415], ["Zn", 0.3728, 0.3752, 0.7226], ["Zn", 0.614, 0.2859, 0.7448], ["N", 0.5957, 0.8137, 0.7511], ["O", 0.9995, 0.2951, 0.6827], ["N", 0.4679, 0.7889, 0.6626], ["Zn", 0.6625, 0.1648, 0.9485], ["O", 0.2669, 0.0062, 0.797], ["Zn", 0.1106, 0.5223, 0.7886], ["O", 0.9977, 0.8353, 0.6588], ["O", 0.983, 0.0259, 0.7763], ["N", 0.0122, 0.5071, 0.9614], ["O", 0.5129, 0.3355, 0.6621], ["O", 0.131, 0.1458, 0.6589], ["N", 0.3522, 0.2783, 0.8344], ["Zn", 0.0474, 0.9312, 0.8834], ["Zn", 0.907, 0.5401, 0.7259], ["O", 0.4859, 0.9369, 0.7985], ["O", 0.9855, 0.4918, 0.6045], ["Zn", 0.2448, 0.38, 0.8277], ["O", 0.8212, 0.4679, 0.6607], ["Zn", 0.1322, 0.4218, 0.7119], ["Zn", 0.9856, 0.6611, 0.6751], ["N", 0.4558, 0.4908, 0.7771], ["Zn", 0.4916, 0.1519, 0.6726], ["O", 0.5617, 0.1347, 0.9115], ["N", 0.3371, 0.6737, 0.9608], ["N", 0.1579, 0.9076, 0.856], ["Zn", 0.8921, 0.6064, 0.7886], ["Zn", 0.7263, 0.2375, 0.8021], ["Zn", 0.4879, 0.3661, 0.8033], ["O", 0.0168, 0.0278, 0.9585], ["Zn", 0.1748, 0.3295, 0.6629], ["O", 0.8216, 0.6567, 0.6059], ["O", 0.8977, 0.8364, 0.9101], ["Zn", 0.7308, 0.2782, 0.8984], ["Hf", 0.3357, 0.9957, 0.9369], ["Zn", 0.9991, 0.8435, 0.9441], ["O", 0.0911, 0.5765, 0.7105], ["Zn", 0.8243, 0.4906, 0.6215], ["O", 0.9842, 0.9907, 0.6039], ["Zn", 0.7495, 0.8919, 0.7291], ["N", 0.6694, 0.3358, 0.9599], ["O", 0.1464, 0.8686, 0.7431], ["Hf", 0.1264, 0.4288, 0.8835], ["Zn", 0.1686, 0.6735, 0.6181], ["Zn", 0.1538, 0.9956, 0.6727], ["O", 0.3483, 0.867, 0.9075], ["O", 0.8438, 0.6431, 0.8259], ["O", 0.0981, 0.6801, 0.8046], ["Zn", 0.9961, 0.8298, 0.6198], ["Zn", 0.69, 0.5198, 0.8563], ["Zn", 0.6302, 0.9651, 0.6677], ["Zn", 0.3266, 0.9848, 0.6126], ["N", 0.1687, 0.8488, 0.9584], ["N", 0.3472, 0.5279, 0.7079], ["O", 0.5694, 0.4209, 0.7226], ["Zn", 0.3811, 0.3, 0.8715], ["Zn", 0.6644, 0.6655, 0.9506], ["O", 0.0585, 0.3063, 0.743], ["O", 0.772, 0.3376, 0.7176], ["Zn", 0.0375, 0.1238, 0.7365], ["Zn", 0.4818, 0.8117, 0.6229], ["Zn", 0.8051, 0.852, 0.7811], ["Zn", 0.1748, 0.6803, 0.9519], ["O", 0.4006, 0.3331, 0.908], ["Zn", 0.4341, 0.694, 0.7304], ["N", 0.3276, 0.669, 0.6035], ["Zn", 0.8293, 0.815, 0.6769], ["O", 0.346, 0.8018, 0.7146], ["O", 0.3344, 0.1646, 0.6056], ["Zn", 0.7606, 0.7633, 0.8353], ["O", 0.0807, 0.3008, 0.8534], ["O", 0.4967, 0.4944, 0.6056], ["O", 0.5808, 0.7115, 0.9186], ["N", 0.1615, 0.3208, 0.6059], ["O", 0.1636, 0.3291, 0.9636], ["O", 0.2917, 0.6684, 0.7694], ["N", 0.3363, 0.1638, 0.9594], ["O", 0.1163, 0.6092, 0.8706], ["Hf", 0.2793, 0.6727, 0.681], ["Zn", 0.0403, 0.7499, 0.8349], ["Zn", 0.9419, 0.094, 0.6809], ["Zn", 0.6619, 0.1637, 0.6236], ["O", 0.6512, 0.6231, 0.6621], ["O", 0.8221, 0.1593, 0.6048], ["Zn", 0.6257, 0.5535, 0.7555], ["O", 0.504, 0.9999, 0.6049], ["Zn", 0.2556, 0.0732, 0.834], ["O", 0.6588, 0.8245, 0.6048], ["Zn", 0.484, 0.5347, 0.901], ["Hf", 0.9938, 0.337, 0.9416], ["Zn", 0.9543, 0.8087, 0.7293], ["Zn", 0.9988, 0.3287, 0.6131], ["Zn", 0.6301, 0.9455, 0.8254], ["O", 0.1954, 0.0385, 0.9129], ["Zn", 0.5476, 0.9678, 0.8945], ["Zn", 0.1548, 0.1536, 0.6189], ["O", 0.7391, 0.3914, 0.8662], ["Zn", 0.8394, 0.5002, 0.9533], ["N", 0.8361, 0.1744, 0.9608], ["Zn", 0.3418, 0.5099, 0.9549], ["N", 0.9249, 0.9648, 0.7138], ["O", 0.6865, 0.8453, 0.9648], ["O", 0.6578, 0.3268, 0.6054], ["Hf", 0.6772, 0.4831, 0.6846], ["Zn", 0.1621, 0.0225, 0.7674], ["N", 0.6124, 0.3063, 0.7869], ["Zn", 0.8295, 0.0097, 0.9457], ["Zn", 0.4934, 0.3316, 0.6233], ["Zn", 0.4588, 0.1103, 0.7861], ["Zn", 0.2474, 0.3605, 0.7684], ["N", 0.6316, 0.6433, 0.8668], ["O", 0.2882, 0.5135, 0.6554]]}, "structure_after_r2scan": {"lattice_angstrom": [[9.567, 5.524, 0.0], [-9.567, 5.524, 0.0], [0.0, 0.0, 49.498]], "sites_fractional": [["Ga", 0.9997, 0.4994, 0.566], ["Ga", 0.1635, 0.8298, 0.5666], ["Ga", 0.9973, 0.9961, 0.5661], ["Ga", 0.1676, 0.3299, 0.5677], ["Ga", 0.3325, 0.6663, 0.5665], ["Ga", 0.3336, 0.165, 0.5666], ["Ga", 0.4981, 0.4976, 0.5673], ["Ga", 0.6639, 0.8296, 0.567], ["Ga", 0.502, 0.9965, 0.5666], ["Ga", 0.6651, 0.3301, 0.5672], ["Ga", 0.8315, 0.6637, 0.5672], ["Ga", 0.831, 0.1624, 0.5665], ["N", 0.1639, 0.664, 0.5529], ["N", 0.3352, 0.999, 0.5541], ["N", 0.1662, 0.1624, 0.5539], ["N", 0.3331, 0.4967, 0.5537], ["N", 0.5017, 0.8328, 0.5532], ["N", 0.4998, 0.3318, 0.5544], ["N", 0.6653, 0.6636, 0.5544], ["N", 0.8308, 0.9969, 0.5539], ["N", 0.6664, 0.1655, 0.5541], ["N", 0.8309, 0.4973, 0.5543], ["N", 0.9956, 0.8293, 0.5536], ["N", 0.9988, 0.3304, 0.5543], ["Ga", 0.1665, 0.6665, 0.5141], ["Ga", 0.3337, 0.9999, 0.5146], ["Ga", 0.1668, 0.1665, 0.5145], ["Ga", 0.3333, 0.4995, 0.5146], ["Ga", 0.5003, 0.8333, 0.5142], ["Ga", 0.5, 0.3334, 0.5146], ["Ga", 0.6665, 0.6663, 0.5147], ["Ga", 0.8328, 0.9995, 0.5144], ["Ga", 0.6666, 0.1665, 0.5145], ["Ga", 0.8331, 0.4999, 0.5146], ["Ga", 0.9994, 0.8326, 0.5144], ["Ga", 0.0003, 0.3331, 0.5146], ["N", 0.0, 0.5, 0.5014], ["N", 0.1667, 0.8333, 0.5014], ["N", 0.0, 0.0, 0.5014], ["N", 0.1667, 0.3333, 0.5014], ["N", 0.3333, 0.6667, 0.5014], ["N", 0.3333, 0.1667, 0.5014], ["N", 0.5, 0.5, 0.5014], ["N", 0.6667, 0.8333, 0.5014], ["N", 0.5, 0.0, 0.5014], ["N", 0.6667, 0.3333, 0.5014], ["N", 0.8333, 0.6667, 0.5014], ["N", 0.8333, 0.1667, 0.5014], ["Ga", 0.0, 0.5, 0.4619], ["Ga", 0.1667, 0.8333, 0.4619], ["Ga", 0.0, 0.0, 0.4619], ["Ga", 0.1667, 0.3333, 0.4619], ["Ga", 0.3333, 0.6667, 0.4619], ["Ga", 0.3333, 0.1667, 0.4619], ["Ga", 0.5, 0.5, 0.4619], ["Ga", 0.6667, 0.8333, 0.4619], ["Ga", 0.5, 0.0, 0.4619], ["Ga", 0.6667, 0.3333, 0.4619], ["Ga", 0.8333, 0.6667, 0.4619], ["Ga", 0.8333, 0.1667, 0.4619], ["N", 0.1667, 0.6667, 0.449], ["N", 0.3333, 1.0, 0.449], ["N", 0.1667, 0.1667, 0.449], ["N", 0.3333, 0.5, 0.449], ["N", 0.5, 0.8333, 0.449], ["N", 0.5, 0.3333, 0.449], ["N", 0.6667, 0.6667, 0.449], ["N", 0.8333, 1.0, 0.449], ["N", 0.6667, 0.1667, 0.449], ["N", 0.8333, 0.5, 0.449], ["N", 0.0, 0.8333, 0.449], ["N", 1.0, 0.3333, 0.449], ["Ga", 0.1667, 0.6667, 0.4094], ["Ga", 0.3333, 1.0, 0.4094], ["Ga", 0.1667, 0.1667, 0.4094], ["Ga", 0.3333, 0.5, 0.4094], ["Ga", 0.5, 0.8333, 0.4094], ["Ga", 0.5, 0.3333, 0.4094], ["Ga", 0.6667, 0.6667, 0.4094], ["Ga", 0.8333, 1.0, 0.4094], ["Ga", 0.6667, 0.1667, 0.4094], ["Ga", 0.8333, 0.5, 0.4094], ["Ga", 0.0, 0.8333, 0.4094], ["Ga", 1.0, 0.3333, 0.4094], ["N", 0.0, 0.5, 0.3965], ["N", 0.1667, 0.8333, 0.3965], ["N", 0.0, 0.0, 0.3965], ["N", 0.1667, 0.3333, 0.3965], ["N", 0.3333, 0.6667, 0.3965], ["N", 0.3333, 0.1667, 0.3965], ["N", 0.5, 0.5, 0.3965], ["N", 0.6667, 0.8333, 0.3965], ["N", 0.5, 0.0, 0.3965], ["N", 0.6667, 0.3333, 0.3965], ["N", 0.8333, 0.6667, 0.3965], ["N", 0.8333, 0.1667, 0.3965], ["Ga", 0.0, 0.5, 0.357], ["Ga", 0.1667, 0.8333, 0.357], ["Ga", 0.0, 0.0, 0.357], ["Ga", 0.1667, 0.3333, 0.357], ["Ga", 0.3333, 0.6667, 0.357], ["Ga", 0.3333, 0.1667, 0.357], ["Ga", 0.5, 0.5, 0.357], ["Ga", 0.6667, 0.8333, 0.357], ["Ga", 0.5, 0.0, 0.357], ["Ga", 0.6667, 0.3333, 0.357], ["Ga", 0.8333, 0.6667, 0.357], ["Ga", 0.8333, 0.1667, 0.357], ["N", 0.1667, 0.6667, 0.344], ["N", 0.3333, 1.0, 0.344], ["N", 0.1667, 0.1667, 0.344], ["N", 0.3333, 0.5, 0.344], ["N", 0.5, 0.8333, 0.344], ["N", 0.5, 0.3333, 0.344], ["N", 0.6667, 0.6667, 0.344], ["N", 0.8333, 1.0, 0.344], ["N", 0.6667, 0.1667, 0.344], ["N", 0.8333, 0.5, 0.344], ["N", 0.0, 0.8333, 0.344], ["N", 1.0, 0.3333, 0.344], ["H", 0.3333, 1.0, 0.3234], ["H", 0.1667, 0.1667, 0.3234], ["H", 0.3333, 0.5, 0.3234], ["H", 0.5, 0.8333, 0.3234], ["H", 0.6667, 0.6667, 0.3234], ["H", 0.6667, 0.1667, 0.3234], ["H", 0.8333, 0.5, 0.3234], ["H", 0.0, 0.8333, 0.3234], ["H", 1.0, 0.3333, 0.3234], ["Ga", 0.0035, 0.504, 0.0003], ["Ga", 0.1687, 0.8397, 0.9978], ["Ga", 0.0016, 0.0052, 0.9998], ["Ga", 0.1656, 0.3339, 0.0031], ["Ga", 0.3348, 0.669, 0.9991], ["Ga", 0.3374, 0.1701, 0.9985], ["Ga", 0.4996, 0.4986, 0.9992], ["Ga", 0.6687, 0.8381, 0.0022], ["Ga", 0.4988, 0.9998, 0.0], ["Ga", 0.6642, 0.3343, 0.9986], ["Ga", 0.834, 0.67, 0.0009], ["Ga", 0.8341, 0.1715, 0.9995], ["N", 0.1691, 0.6734, 0.0126], ["N", 0.3337, 0.0024, 0.0125], ["N", 0.1688, 0.1667, 0.013], ["N", 0.3341, 0.5022, 0.0134], ["N", 0.5001, 0.8353, 0.0133], ["N", 0.4999, 0.3339, 0.0133], ["N", 0.667, 0.6686, 0.0132], ["N", 0.8375, 0.006, 0.0131], ["N", 0.6656, 0.1673, 0.0126], ["N", 0.834, 0.5025, 0.0127], ["N", 0.0017, 0.8383, 0.012], ["N", 0.9994, 0.3361, 0.0139], ["Ga", 0.1673, 0.668, 0.0519], ["Ga", 0.3332, 0.0003, 0.0519], ["Ga", 0.1675, 0.1662, 0.0525], ["Ga", 0.3343, 0.5011, 0.0525], ["Ga", 0.4993, 0.8335, 0.0525], ["Ga", 0.5, 0.3332, 0.0522], ["Ga", 0.6663, 0.6661, 0.0525], ["Ga", 0.8346, 0.0015, 0.0525], ["Ga", 0.6664, 0.1669, 0.052], ["Ga", 0.8331, 0.4997, 0.0522], ["Ga", 0.0008, 0.8341, 0.052], ["Ga", 0.9993, 0.3337, 0.0529], ["N", 0.0, 0.5, 0.0654], ["N", 0.1667, 0.8333, 0.0654], ["N", 0.0, 0.0, 0.0654], ["N", 0.1667, 0.3333, 0.0654], ["N", 0.3333, 0.6667, 0.0654], ["N", 0.3333, 0.1667, 0.0654], ["N", 0.5, 0.5, 0.0654], ["N", 0.6667, 0.8333, 0.0654], ["N", 0.5, 0.0, 0.0654], ["N", 0.6667, 0.3333, 0.0654], ["N", 0.8333, 0.6667, 0.0654], ["N", 0.8333, 0.1667, 0.0654], ["Ga", 0.0, 0.5, 0.1049], ["Ga", 0.1667, 0.8333, 0.1049], ["Ga", 0.0, 0.0, 0.1049], ["Ga", 0.1667, 0.3333, 0.1049], ["Ga", 0.3333, 0.6667, 0.1049], ["Ga", 0.3333, 0.1667, 0.1049], ["Ga", 0.5, 0.5, 0.1049], ["Ga", 0.6667, 0.8333, 0.1049], ["Ga", 0.5, 0.0, 0.1049], ["Ga", 0.6667, 0.3333, 0.1049], ["Ga", 0.8333, 0.6667, 0.1049], ["Ga", 0.8333, 0.1667, 0.1049], ["N", 0.1667, 0.6667, 0.1179], ["N", 0.3333, 1.0, 0.1179], ["N", 0.1667, 0.1667, 0.1179], ["N", 0.3333, 0.5, 0.1179], ["N", 0.5, 0.8333, 0.1179], ["N", 0.5, 0.3333, 0.1179], ["N", 0.6667, 0.6667, 0.1179], ["N", 0.8333, 1.0, 0.1179], ["N", 0.6667, 0.1667, 0.1179], ["N", 0.8333, 0.5, 0.1179], ["N", 0.0, 0.8333, 0.1179], ["N", 1.0, 0.3333, 0.1179], ["Ga", 0.1667, 0.6667, 0.1574], ["Ga", 0.3333, 1.0, 0.1574], ["Ga", 0.1667, 0.1667, 0.1574], ["Ga", 0.3333, 0.5, 0.1574], ["Ga", 0.5, 0.8333, 0.1574], ["Ga", 0.5, 0.3333, 0.1574], ["Ga", 0.6667, 0.6667, 0.1574], ["Ga", 0.8333, 1.0, 0.1574], ["Ga", 0.6667, 0.1667, 0.1574], ["Ga", 0.8333, 0.5, 0.1574], ["Ga", 0.0, 0.8333, 0.1574], ["Ga", 1.0, 0.3333, 0.1574], ["N", 0.0, 0.5, 0.1703], ["N", 0.1667, 0.8333, 0.1703], ["N", 0.0, 0.0, 0.1703], ["N", 0.1667, 0.3333, 0.1703], ["N", 0.3333, 0.6667, 0.1703], ["N", 0.3333, 0.1667, 0.1703], ["N", 0.5, 0.5, 0.1703], ["N", 0.6667, 0.8333, 0.1703], ["N", 0.5, 0.0, 0.1703], ["N", 0.6667, 0.3333, 0.1703], ["N", 0.8333, 0.6667, 0.1703], ["N", 0.8333, 0.1667, 0.1703], ["Ga", 0.0, 0.5, 0.2099], ["Ga", 0.1667, 0.8333, 0.2099], ["Ga", 0.0, 0.0, 0.2099], ["Ga", 0.1667, 0.3333, 0.2099], ["Ga", 0.3333, 0.6667, 0.2099], ["Ga", 0.3333, 0.1667, 0.2099], ["Ga", 0.5, 0.5, 0.2099], ["Ga", 0.6667, 0.8333, 0.2099], ["Ga", 0.5, 0.0, 0.2099], ["Ga", 0.6667, 0.3333, 0.2099], ["Ga", 0.8333, 0.6667, 0.2099], ["Ga", 0.8333, 0.1667, 0.2099], ["N", 0.1667, 0.6667, 0.2228], ["N", 0.3333, 1.0, 0.2228], ["N", 0.1667, 0.1667, 0.2228], ["N", 0.3333, 0.5, 0.2228], ["N", 0.5, 0.8333, 0.2228], ["N", 0.5, 0.3333, 0.2228], ["N", 0.6667, 0.6667, 0.2228], ["N", 0.8333, 1.0, 0.2228], ["N", 0.6667, 0.1667, 0.2228], ["N", 0.8333, 0.5, 0.2228], ["N", 0.0, 0.8333, 0.2228], ["N", 1.0, 0.3333, 0.2228], ["H", 0.3333, 1.0, 0.2434], ["H", 0.1667, 0.1667, 0.2434], ["H", 0.3333, 0.5, 0.2434], ["H", 0.5, 0.8333, 0.2434], ["H", 0.6667, 0.6667, 0.2434], ["H", 0.6667, 0.1667, 0.2434], ["H", 0.8333, 0.5, 0.2434], ["H", 0.0, 0.8333, 0.2434], ["H", 1.0, 0.3333, 0.2434], ["O", 0.8353, 0.6756, 0.9622], ["Zn", 0.8325, 0.2886, 0.6805], ["Zn", 0.9608, 0.1679, 0.7916], ["O", 0.802, 0.1555, 0.7701], ["Zn", 0.6154, 0.9877, 0.7606], ["Hf", 0.4956, 0.6818, 0.7887], ["O", 0.5107, 0.0779, 0.7465], ["O", 0.1536, 0.6791, 0.6568], ["O", 0.3819, 0.5945, 0.8222], ["Zn", 0.4909, 0.6147, 0.6741], ["N", 0.8064, 0.9521, 0.6611], ["Zn", 0.5028, 0.8053, 0.9444], ["O", 0.9783, 0.5102, 0.7634], ["N", 0.6643, 0.1467, 0.663], ["O", 0.8388, 0.6958, 0.7631], ["Zn", 0.8291, 0.9903, 0.6233], ["N", 0.866, 0.6531, 0.7033], ["Hf", 0.1781, 0.1705, 0.9398], ["Zn", 0.6633, 0.663, 0.6217], ["Zn", 0.2524, 0.8127, 0.8783], ["N", 0.1591, 0.8309, 0.6044], ["Hf", 0.758, 0.8448, 0.89], ["N", 0.9468, 0.3752, 0.9031], ["N", 0.4987, 0.4979, 0.961], ["Zn", 0.5069, 0.3413, 0.9447], ["O", 0.1563, 0.3191, 0.9165], ["Zn", 0.9446, 0.5051, 0.8747], ["O", 0.4901, 0.9925, 0.9616], ["O", 0.5987, 0.884, 0.8634], ["O", 0.2688, 0.2108, 0.7468], ["Zn", 0.9412, 0.1342, 0.8506], ["Zn", 0.3526, 0.97, 0.7232], ["Zn", 0.3047, 0.8286, 0.7968], ["O", 0.823, 0.1478, 0.8238], ["O", 0.1381, 0.3523, 0.7976], ["O", 0.3557, 0.55, 0.8819], ["Zn", 0.4893, 0.6781, 0.8545], ["Zn", 0.9116, 0.3144, 0.7472], ["N", 0.6871, 0.8098, 0.8073], ["O", 0.332, 0.0457, 0.6901], ["O", 0.9125, 0.9558, 0.8599], ["O", 0.762, 0.0083, 0.9085], ["Zn", 0.3223, 0.5021, 0.6165], ["Zn", 0.1952, 0.7001, 0.7422], ["Zn", 0.3941, 0.3769, 0.724], ["Zn", 0.635, 0.2838, 0.7443], ["N", 0.6165, 0.8159, 0.7503], ["O", 0.0128, 0.2912, 0.6834], ["N", 0.4776, 0.7866, 0.663], ["Zn", 0.6644, 0.1691, 0.9483], ["O", 0.2892, 0.0065, 0.7976], ["Zn", 0.1353, 0.5245, 0.7898], ["O", 0.009, 0.8353, 0.6585], ["O", 0.0068, 0.0285, 0.7772], ["N", 0.008, 0.5065, 0.9614], ["O", 0.5221, 0.3339, 0.6622], ["O", 0.1457, 0.1447, 0.6589], ["N", 0.3766, 0.2815, 0.8335], ["Zn", 0.0691, 0.9388, 0.8827], ["Zn", 0.9219, 0.5387, 0.7252], ["O", 0.5084, 0.9405, 0.7984], ["O", 0.9897, 0.491, 0.6045], ["Zn", 0.2701, 0.384, 0.8284], ["O", 0.8307, 0.4661, 0.6605], ["Zn", 0.1518, 0.4206, 0.7119], ["Zn", 0.9943, 0.6604, 0.6742], ["N", 0.4776, 0.4937, 0.7765], ["Zn", 0.5033, 0.1513, 0.6732], ["O", 0.5774, 0.1372, 0.9108], ["N", 0.3333, 0.6664, 0.9603], ["N", 0.1835, 0.911, 0.8567], ["Zn", 0.9215, 0.6149, 0.7883], ["Zn", 0.7491, 0.2419, 0.8017], ["Zn", 0.5091, 0.3667, 0.8023], ["O", 0.0074, 0.0171, 0.9599], ["Zn", 0.185, 0.3272, 0.6628], ["O", 0.8256, 0.6556, 0.6058], ["O", 0.9143, 0.833, 0.909], ["Zn", 0.7459, 0.2812, 0.8974], ["Hf", 0.3398, 0.0002, 0.9367], ["Zn", 0.9977, 0.8337, 0.9437], ["O", 0.1061, 0.5726, 0.7104], ["Zn", 0.8282, 0.4893, 0.6216], ["O", 0.9885, 0.9905, 0.6038], ["Zn", 0.7723, 0.8968, 0.7287], ["N", 0.6637, 0.3352, 0.9602], ["O", 0.1622, 0.8659, 0.7437], ["Hf", 0.1526, 0.4349, 0.8845], ["Zn", 0.173, 0.6729, 0.6179], ["Zn", 0.1649, 0.9937, 0.6735], ["O", 0.3676, 0.8707, 0.9092], ["O", 0.8688, 0.6507, 0.8255], ["O", 0.1208, 0.6805, 0.8056], ["Zn", 0.001, 0.8301, 0.6197], ["Zn", 0.7149, 0.5295, 0.8561], ["Zn", 0.6409, 0.963, 0.6682], ["Zn", 0.332, 0.9847, 0.6131], ["N", 0.1712, 0.8511, 0.9582], ["N", 0.3657, 0.5252, 0.7083], ["O", 0.5895, 0.4181, 0.7224], ["Zn", 0.4268, 0.3109, 0.8698], ["Zn", 0.6607, 0.6693, 0.9506], ["O", 0.086, 0.3112, 0.7439], ["O", 0.7953, 0.3348, 0.7186], ["Zn", 0.0628, 0.1271, 0.7376], ["Zn", 0.4867, 0.8098, 0.6235], ["Zn", 0.828, 0.8536, 0.7805], ["Zn", 0.1739, 0.6801, 0.9514], ["O", 0.4699, 0.3615, 0.9046], ["Zn", 0.4538, 0.6975, 0.7294], ["N", 0.3328, 0.669, 0.6036], ["Zn", 0.839, 0.8102, 0.6767], ["O", 0.3575, 0.7971, 0.7149], ["O", 0.3396, 0.1646, 0.6055], ["Zn", 0.7848, 0.7708, 0.8344], ["O", 0.1093, 0.3057, 0.8549], ["O", 0.5017, 0.4939, 0.6058], ["O", 0.5978, 0.7289, 0.9177], ["N", 0.166, 0.3206, 0.6062], ["O", 0.1558, 0.3227, 0.9654], ["O", 0.3134, 0.6723, 0.77], ["N", 0.3344, 0.1661, 0.9597], ["O", 0.1376, 0.612, 0.8717], ["Hf", 0.2872, 0.6708, 0.681], ["Zn", 0.0637, 0.7544, 0.8354], ["Zn", 0.9576, 0.0906, 0.6817], ["Zn", 0.6678, 0.1633, 0.6241], ["O", 0.6606, 0.6226, 0.6618], ["O", 0.827, 0.158, 0.605], ["Zn", 0.6485, 0.5518, 0.7554], ["O", 0.509, 0.9998, 0.6051], ["Zn", 0.2794, 0.0765, 0.8345], ["O", 0.6645, 0.8249, 0.6049], ["Zn", 0.5158, 0.5506, 0.8993], ["Hf", 0.9987, 0.3408, 0.9419], ["Zn", 0.9739, 0.8093, 0.7286], ["Zn", 0.0028, 0.3279, 0.6137], ["Zn", 0.6539, 0.9519, 0.825], ["O", 0.2056, 0.0502, 0.9129], ["Zn", 0.5685, 0.9741, 0.8942], ["Zn", 0.1594, 0.1522, 0.6191], ["O", 0.7574, 0.3948, 0.865], ["Zn", 0.834, 0.4987, 0.9534], ["N", 0.8385, 0.1787, 0.9609], ["Zn", 0.3335, 0.4993, 0.9523], ["N", 0.9507, 0.9708, 0.7145], ["O", 0.6784, 0.8485, 0.9648], ["O", 0.6622, 0.3255, 0.6054], ["Hf", 0.6878, 0.4827, 0.684], ["Zn", 0.1829, 0.0211, 0.7682], ["N", 0.6346, 0.3081, 0.7861], ["Zn", 0.8216, 0.0102, 0.9456], ["Zn", 0.4988, 0.331, 0.6235], ["Zn", 0.4809, 0.1105, 0.786], ["Zn", 0.2683, 0.3635, 0.7691], ["N", 0.6565, 0.6551, 0.8658], ["O", 0.2968, 0.5124, 0.6558]]}, "definitions": "The barrier for holes is the channel's valence edge less the insulator's, and that for electrons is the insulator's conduction edge less the channel's. By our own rule, the glass's valence edge passes over one filled level for every 20 anions, which in oxides usually puts it 0.2 to 0.7 eV under the highest, and with nitrogen can put it further. Its conduction edge passes over up to as many empty levels that are spread over fewer than ten atoms.", "run_times": ["r²SCAN and HSE06 on the channel's crystal (4 atoms): 11 s on 16 vCPUs (Intel Xeon).", "melt, quench and vibrations of the glass with PET-MAD, 6 runs (137 atoms): 4,224 to 4,928 s each on 4 vCPUs (AMD EPYC).", "r²SCAN relaxation of the glass in the DFT code, 6 runs (137 atoms): 368 to 1,154 s each on 16 vCPUs (AMD EPYC, Intel Xeon).", "levels of the glass in the DFT code, once with HSE06 and twice with dielectric-dependent PBE0, 6 runs (137 atoms): 830 to 1,463 s each on 16 vCPUs (AMD EPYC, Intel Xeon).", "melt and quench of the insulator on the channel with PET-MAD, 10 runs (325 atoms): 1,208 to 3,700 s each on 16 vCPUs (AMD EPYC).", "r²SCAN relaxation of the stack in the DFT code, 10 runs (415 atoms): 531 to 834 s each on 16 vCPUs (AMD EPYC)."]}